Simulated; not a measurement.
{"formula": "Ba2PdCl6", "space_group": "P2_1/c", "property": "Bader charges", "method": {"name": "r²SCAN+rVV10, with Bader's analysis of the density", "program": "our DFT code", "known_error": "In our tests on over 100 crystals, our DFT code's and VASP's mean charges of an element differed by 0.01 e in the median, and by about 0.3 e at most, in perchlorates, where our DFT code's match a calculation with all the electrons."}, "notes": ["Sites are numbered by element in the order of the structure's list, and are given only where an element's atoms differ by 0.05 e or more.", "A Bader charge is not an oxidation state: in a salt it's usually smaller, and in an alloy it also counts how the atoms share the space.", "Our own script averages the atoms' charges, and gives any maximum of the density on a bond between two like atoms of a non-metal or metalloid to those atoms.", "The remaining notes are on the crystal's structure and ground state.", "In our tests on compounds of Rh, Ir, Pd, Pt or Au with oxygen or a halogen, the gap in r²SCAN+rVV10 was typically 30 to 50% narrower than HSE06's, which may itself be too wide."], "structure": {"cell": {"a": 9.343, "b": 6.056, "c": 8.857, "beta": 90.59}, "sites": [["Ba", "4e", 0.2739, 0.0699, 0.6274], ["Pd", "2a", 0, 0, 0], ["Cl", "4e", 0.0351, 0.1905, 0.3505], ["Cl", "4e", 0.2412, 0.58, 0.4799], ["Cl", "4e", 0.4197, 0.0834, 0.3238]], "relaxed_in": "r²SCAN+rVV10", "starting_structure": "a calculated one from the Open Quantum Materials Database"}, "values": {"mean_charges_e": {"Ba": 1.62, "Pd": 0.65, "Cl": -0.65}, "charges_of_unlike_sites_e": {"Cl1": -0.58, "Cl2": -0.58, "Cl3": -0.79}, "mean_basin_volumes_Å3": {"Ba": 25.9, "Pd": 17.9, "Cl": 29.9}}, "ground_state": {"method": "r²SCAN+rVV10", "program": "our DFT code", "energy_above_hull_meV_per_atom": 13, "magnetic_order": "none"}, "run_times": {"this_property": ["Our DFT code, r²SCAN+rVV10 single point with Bader charges (18 atoms, 72 k-points): 24 s on 16 vCPUs (Intel Xeon)."]}}